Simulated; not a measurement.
{"formula": "Zr6FeGa2", "space_group": "P-62m", "property": "relaxed structure and formation energy", "method": {"name": "r²SCAN", "program": "dft", "known_error": "On magnetic metals in our tests, it missed measured formation enthalpies by 0.08 eV per atom and volumes by 2% on average."}, "notes": ["A learned potential took the relaxation's first steps, and DFT finished it. No distortion of lower symmetry was looked for, except any that an order of spins or orbitals brings, so the crystal may be unstable against one.", "The hull is built from a list of measured and predicted phases of these elements, in the same method. Most of those were relaxed by a learned potential and then loosely by DFT, which in a few left the potential's cell as it was.", "In our tests the cohesive energies of 22 transition metals missed by 0.4 eV per atom on average, and a compound carries its elements' errors in proportion.", "The states at the Fermi level are averaged over about 0.1 eV.", "A label such as Zr1 counts that element's sites, in the structure's order.", "The formation energy is relative to ω-Zr (lower in r²SCAN than its usual form), ferromagnetic bcc Fe and α-Ga.", "Our list of phases has no other structure of this formula, so none was compared.", "r²SCAN puts the magnetic metals Cr, Fe and Co too low in energy beside many of their compounds, so one that has been made can seem unstable, most of all where that element is among its competing phases. In our tests, the formation energies of CoSb, Co₂P, Zr₂Co, HfCo₂, FeGe, FeSi and Cr₃Si lay about 0.1 to 0.2 eV per atom above measured ones, but those of Pt's alloys with Cr or Fe (CrPt₃, FePt, FePt₃ and Fe₃Pt) lay about as far below.", "r²SCAN can give a metal moments that are too large, or that the real one lacks, and can choose the wrong order."], "structure": {"cell": {"a": 7.834, "c": 3.368}, "sites": [["Zr", "3f", 0.4024, 0, 0], ["Zr", "3g", 0.75, 0, 0.5], ["Fe", "1a", 0, 0, 0], ["Ga", "2d", "1/3", "2/3", 0.5]], "relaxed_in": "r²SCAN", "before_relaxation": {"source": "a calculated one from the Materials Project", "space_group": "P-62m", "cell": {"a": 7.847, "c": 3.354}, "sites": [["Zr", "3f", 0.4025, 0, 0], ["Zr", "3g", 0.7506, 0, 0.5], ["Fe", "1a", 0, 0, 0], ["Ga", "2d", "1/3", "2/3", 0.5]]}}, "values": {"formation_energy_eV_per_atom": -0.346, "energy_above_hull_meV_per_atom": 40, "cohesive_energy_eV_per_atom": 5.29, "band_gap_eV": 0.0, "states_at_fermi_level_per_eV_per_atom": 0.96, "unenhanced_sommerfeld_coefficient_mJ_per_K2_per_mol_of_atoms": 2.26, "density_g_per_cm3": 6.89, "volume_Å3_per_atom": 19.89, "magnetic_order": "antiferromagnetic", "kind_of_order_is_decided_in_this_method": true, "net_moment_μB_per_formula_unit": 0.0, "dimensions_of_bonding": 3, "is_polar": false, "nearest_neighbours_Å": {"Zr–Fe": 2.58, "Zr–Ga": 2.92}, "neighbours": {"Zr1": "4 Ga at 2.92 Å, 1 Fe at 3.15 Å and 8 Zr (2 at 3.20, 4 at 3.23 and 2 at 3.37 Å)", "Zr2": "2 Fe at 2.58 Å (81° apart), 2 Ga at 2.99 Å and 10 Zr at 3.20 to 3.39 Å", "Fe": "9 Zr (6 at 2.58 and 3 at 3.15 Å)", "Ga": "9 Zr (6 at 2.92 and 3 at 2.99 Å)"}, "shortest_distances_of_other_pairs_Å": {"Fe–Fe": 3.37, "Ga–Ga": 3.37}, "lowest_mixture_of_other_formulas": [{"formula": "Zr2Ga", "space_group": "I4/mcm", "share_of_atoms": 0.667, "formation_energy_eV_per_atom": -0.53, "structure_is_from": "the Materials Project"}, {"formula": "ZrFe2", "space_group": "Fd-3m", "share_of_atoms": 0.167, "formation_energy_eV_per_atom": -0.199, "structure_is_from": "the Materials Project"}, {"formula": "Zr", "share_of_atoms": 0.167}], "energy_above_that_mixture_meV_per_atom": 40}, "notes_on_the_results": {"notes": ["The relaxed crystal is itself among the listed phases, one from the Materials Project, and the Materials Project or the COD lists a sample in its space group."]}, "run_times": {"relaxation_and_ground_state": ["r²SCAN single point, 10 runs (9 atoms): from 8 s (300 k-points, light settings) to 2.7 min (720 k-points, spin-polarised) on 4 vCPUs (AMD EPYC), summing to 13 min.", "r²SCAN single point, 12 runs (spin-polarised): from 16 s (18 atoms, 150 k-points, light settings) to 6.8 min (36 atoms, 144 k-points, light settings) on 16 vCPUs, summing to 24 min.", "r²SCAN relaxation, 3 runs (spin-polarised): from 2.5 min (9 atoms, 275 k-points, 6 steps) to 12 min (18 atoms, 96 k-points, 8 steps) on 16 vCPUs (AMD EPYC), summing to 18 min.", "r²SCAN single point with band energies (18 atoms, 360 k-points, bands at 144 k-points, spin-polarised): 6.3 min on 16 vCPUs (AMD EPYC).", "Together these used 14 vCPU-hours."]}}